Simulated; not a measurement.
{"formula": "Rb3Ac3PuO8", "space_group": "R-3m", "property": "band gap", "method": {"name": "HSE06, without phonons or spin–orbit coupling", "program": "dft", "known_error": "We have no test on such magnets, and in our tests on four magnetic dioxides of actinides HSE06 missed the measured gap by 0.3 eV on average."}, "notes": ["The least direct gap is taken within one spin.", "HSE06's band edges were sought on its k-mesh, at points where the ground state's bands lie at or near their edges, and where its own levels pointed to a narrower gap. So a place that symmetry doesn't fix is usually taken from those bands, and is only rough.", "Spin–orbit coupling, which is left out, splits a partly filled f shell, and may change this gap markedly.", "Coordinates of k are in the reciprocal axes of the conventional cell.", "The remaining notes are on the crystal's structure and ground state.", "A partly filled 5f shell has several states in r²SCAN, and a calculation can end in one that is up to 0.1 eV per atom above the lowest, with another gap and another ranking of the magnetic orders.", "r²SCAN puts the filled 5f levels of plutonium too high and the empty ones too low, so the real gap may be much wider than r²SCAN's, as it was by 1.5 to 2 eV in our tests of three dioxides.", "r²SCAN can choose the wrong magnetic order, or give one to a crystal that really has none."], "caution": "The crystal's structure or ground state is in some doubt; see the notes after the results.", "values": {"band_gap_eV": 3.0, "gap_type": "indirect", "valence_top_at": "Γ", "conduction_bottom_at": "zone-boundary point k = (0.5, 0, 0.5)", "least_direct_gap_eV": 3.24, "least_direct_gap_at": "near k = (0.33, 0, 0.33)", "band_gap_with_spin_orbit_eV": null}, "structure": {"cell": {"a": 7.581, "c": 19.786}, "sites": [["Rb", "9d", 0.5, 0, 0.5], ["Ac", "9e", 0.5, 0, 0], ["Pu", "3a", 0, 0, 0], ["O", "6c", 0, 0, 0.2716], ["O", "18h", 0.1508, 0.8492, 0.0564]], "relaxed_in": "r²SCAN", "starting_structure": "a calculated one from the Alexandria database"}, "ground_state": {"method": "r²SCAN", "program": "dft", "energy_above_hull_meV_per_atom": 36, "band_gap_eV": 1.24, "band_gap_with_spin_orbit_eV": 1.03, "magnetic_order": "ferromagnetic", "kind_of_order_is_decided_in_this_method": false}, "notes_on_the_results": {"notes": ["Both edges belong to the majority spin.", "HSE06 with spin–orbit coupling isn't set up here for magnets. The change that the coupling makes in r²SCAN would leave a gap of 2.78 eV, but what it does to this partly filled shell there needn't hold in HSE06.", "The remaining notes are on the crystal's structure and ground state.", "The ground state's moments on plutonium are the spins alone, without the orbital moments that spin–orbit coupling brings. The real moments on plutonium, and their order, may be quite different, or they may vanish.", "The magnetic order is undecided, since the lowest states are too close to rank with confidence.", "The gap depends on the order: in r²SCAN and on the same k-points, another state, with opposed spins and no net moment, has a gap that is 0.11 eV wider.", "A distortion to a lower symmetry shifts atoms by up to 0.01 Å, which is averaged out in the structure that is given.", "A run with spin–orbit coupling can settle in several states, so it was started both afresh and from the saved density of a run without the coupling. The start from the density gives the values with the coupling, since it ended 55 meV per Pu atom below the fresh start, which had a gap of 1.35 eV. These starts can't rule out a still lower state. Each run that read the density was on the DFT code, and its time includes a repeat of the run that saved it."]}, "run_times": {"this_property": ["HSE06 single point with band energies, 2 runs (15 atoms, 3×3×3 k-mesh, bands at 7 k-points, spin-polarised): 15 to 18 min each on 32 vCPUs (Intel Xeon).", "PBEsol+U single point, 2 runs (15 atoms, 2×2×2 k-mesh, spin-polarised): 32 to 33 s each on 4 vCPUs (Intel Xeon).", "PBEsol+U search for the lowest filling of the orbitals (15 atoms, 2×2×2 k-mesh, spin-polarised, light settings): 2.0 min on 4 vCPUs (Intel Xeon).", "Together these used 18 vCPU-hours."]}}